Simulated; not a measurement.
{"formula": "Ba20RhRu11O48", "space_group": "Pm", "property": "relaxed structure and formation energy", "method": {"name": "r²SCAN", "program": "dft", "known_error": "On oxides and halides in our tests, it missed measured formation enthalpies by 0.07 eV per atom and volumes by 1% on average. Its competing phases and elements may have used any of our builds. Put on one zero, their energies agreed within 0.13 meV per atom in nine of ten, but about one magnetic run in fifty ended in another state."}, "notes": ["A learned potential took the relaxation's first steps, and DFT finished it. No distortion of lower symmetry was looked for, except any that an order of spins or orbitals brings, so the crystal may be unstable against one.", "The hull is built from a list of measured and predicted phases of these elements, in the same method. Most of those were relaxed by a learned potential and then loosely by DFT, which in a few left the potential's cell as it was.", "In our tests the cohesive energies of 22 transition metals missed by 0.4 eV per atom on average, and a compound carries its elements' errors in proportion.", "The states at the Fermi level are averaged over about 0.1 eV.", "A label such as Ba1 counts that element's sites, in the structure's order.", "The formation energy is relative to bcc Ba, fcc Rh, hcp Ru and O₂ molecules.", "Our list of phases has no other structure of this formula, so none was compared.", "Without a U, r²SCAN can turn an insulating oxide or halide with moments into a metal.", "The calculation leaves out spin–orbit coupling, which is strong on Ru, and can change or remove the moments, and with them the order and any gap.", "r²SCAN can give a metal moments that are too large, or that the real one lacks, and can choose the wrong order."], "caution": "Some of these results are doubtful; see the notes after them.", "values": {"formation_energy_eV_per_atom": -2.22, "energy_above_hull_meV_per_atom": 0, "cohesive_energy_eV_per_atom": 5.37, "band_gap_eV": 0.0, "states_at_fermi_level_per_eV_per_atom": 0.13, "unenhanced_sommerfeld_coefficient_mJ_per_K2_per_mol_of_atoms": 0.3, "density_g_per_cm3": 6.18, "volume_Å3_per_atom": 15.89, "magnetic_order": "ferrimagnetic", "kind_of_order_is_decided_in_this_method": false, "net_moment_μB_per_formula_unit": 3.28, "dimensions_of_bonding": 3, "is_polar": true, "nearest_neighbours_Å": {"Ru–O": 1.85, "Rh–O": 2.02, "Ba–O": 2.51}, "neighbours": {"Ba1, Ba15 and Ba19": "7 O at 2.56 to 2.96 Å [2 more O at 3.49 to 3.53 Å]", "Ba2, Ba7, Ba14 and Ba20": "10 O at 2.51 to 3.02 Å", "Ba3, Ba13 and Ba18": "9 O at 2.58 to 3.28 Å", "Ba4, Ba9, Ba12 and Ba17": "12 O at 2.69 to 3.24 Å [BaO₁₂ anticuboctahedron]", "Ba5, Ba10, Ba11 and Ba16": "11 O at 2.56 to 3.13 Å", "Ba6": "9 O (7 at 2.53 to 2.96 and 2 at 3.37 Å) [2 more O at 3.99 Å]", "Ba8": "8 O at 2.66 to 3.05 Å [1 more O at 3.34 Å]", "Rh": "6 O (3 at 2.02, 1 at 2.03 and 2 at 2.06 Å) [RhO₆ octahedron, angles 84 to 97°]", "Ru1, Ru2, Ru5 and Ru7": "6 O at 1.87 to 2.10 Å [RuO₆ octahedron, uneven bonds, angles 78 to 97°]", "Ru3, Ru4, Ru6, Ru8, Ru9 and Ru11": "6 O at 1.86 to 2.11 Å and 1 Ru at 2.51 to 2.56 Å [RuO₆ octahedron, uneven bonds, angles 81 to 96°]", "Ru10": "6 O (3 at 1.85 to 1.86 and 3 at 2.08 to 2.11 Å) [RuO₆ octahedron, uneven bonds, angles 78 to 97°]", "O1, O9, O10, O14, O23, O24, O29, O30, O31 and O32": "2 Ru at 1.96 to 2.11 Å (75 to 83° apart) and 4 Ba at 2.64 to 3.24 Å", "O2 and O5": "1 Rh at 2.02 to 2.03 Å, 1 Ru at 2.05 to 2.06 Å (Rh–O–Ru 80°) and 4 Ba (1 at 2.56 to 2.59 and 3 at 2.95 to 3.05 Å)", "O3, O7, O12, O16, O17, O18, O19, O20, O26, O27 and O28": "1 Ru at 1.85 to 1.89 Å and 4 Ba at 2.53 to 3.17 Å", "O4, O11, O15 and O25": "1 Ru at 1.88 to 1.90 Å and 5 Ba (1 at 2.51 to 2.58 and 4 at 2.89 to 3.37 Å)", "O6 and O13": "2 Ru at 2.01 to 2.06 Å (76 to 77° apart) and 4 Ba (1 at 2.59 to 2.61 and 3 at 2.95 to 3.14 Å)", "O8": "1 Ru at 1.88 Å and 4 Ba (1 at 2.55, 2 at 2.96 and 1 at 2.98 Å)", "O21 and O22": "1 Rh at 2.02 to 2.06 Å, 1 Ru at 2.08 to 2.09 Å (Rh–O–Ru 78 to 80°) and 4 Ba at 2.70 to 3.03 Å"}, "shortest_distances_of_other_pairs_Å": {"Rh–Ru": 2.62, "Ba–Ru": 3.36, "Ba–Rh": 3.43, "Ba–Ba": 3.75}, "lowest_mixture_of_other_formulas": [{"formula": "Ba5Ru3O12", "space_group": "Pnma", "share_of_atoms": 0.688, "formation_energy_eV_per_atom": -2.221, "structure_is_by_analogy": true}, {"formula": "Ba5Ru2O10", "space_group": "C222_1", "share_of_atoms": 0.159, "formation_energy_eV_per_atom": -2.357, "structure_is_by_analogy": true}, {"formula": "Ba3Rh2RuO9", "space_group": "R3m", "share_of_atoms": 0.094, "formation_energy_eV_per_atom": -1.954, "structure_is_by_analogy": true}, {"formula": "Ba4Ru3O12", "space_group": "R-3m", "share_of_atoms": 0.059, "formation_energy_eV_per_atom": -2.063, "structure_is_from": "our own calculations"}], "energy_above_that_mixture_meV_per_atom": -12}, "structure": {"cell": {"a": 10.908, "b": 5.891, "c": 19.787, "beta": 90.06}, "sites": [["Ba", "1a", 0, 0, 0], ["Ba", "1a", 0.0212, 0, 0.3755], ["Ba", "1a", 0.1596, 0, 0.5677], ["Ba", "1a", 0.1835, 0, 0.176], ["Ba", "1a", 0.3158, 0, 0.774], ["Ba", "1a", 0.5077, 0, 0.9922], ["Ba", "1a", 0.5182, 0, 0.6139], ["Ba", "1a", 0.6488, 0, 0.4177], ["Ba", "1a", 0.6768, 0, 0.8184], ["Ba", "1a", 0.8102, 0, 0.2137], ["Ba", "1b", 0.0911, 0.5, 0.7141], ["Ba", "1b", 0.2375, 0.5, 0.322], ["Ba", "1b", 0.2497, 0.5, 0.9194], ["Ba", "1b", 0.3884, 0.5, 0.1143], ["Ba", "1b", 0.4007, 0.5, 0.4888], ["Ba", "1b", 0.5829, 0.5, 0.274], ["Ba", "1b", 0.7287, 0.5, 0.6706], ["Ba", "1b", 0.7442, 0.5, 0.0692], ["Ba", "1b", 0.9038, 0.5, 0.4993], ["Ba", "1b", 0.8876, 0.5, 0.8742], ["Rh", "1a", 0.419, 0, 0.2991], ["Ru", "1a", 0.3219, 0, 0.4199], ["Ru", "1a", 0.5059, 0, 0.1744], ["Ru", "1a", 0.8238, 0, 0.5705], ["Ru", "1a", 0.9187, 0, 0.6869], ["Ru", "1a", 1.0091, 0, 0.8139], ["Ru", "1b", 0.0806, 0.5, 0.0696], ["Ru", "1b", 0.3971, 0.5, 0.6758], ["Ru", "1b", 0.4883, 0.5, 0.8021], ["Ru", "1b", 0.583, 0.5, 0.9176], ["Ru", "1b", 0.8958, 0.5, 0.3142], ["Ru", "1b", 0.9862, 0.5, 0.1881], ["O", "1a", 0.0934, 0, 0.7211], ["O", "1a", 0.2408, 0, 0.3263], ["O", "1a", 0.3912, 0, 0.1029], ["O", "1a", 0.4206, 0, 0.4993], ["O", "1a", 0.5955, 0, 0.2664], ["O", "1a", 0.7397, 0, 0.6636], ["O", "1a", 0.8946, 0, 0.8845], ["O", "1a", 0.9229, 0, 0.4925], ["O", "1b", 0.1615, 0.5, 0.1638], ["O", "1b", 0.3127, 0.5, 0.7694], ["O", "1b", 0.4858, 0.5, -0.0036], ["O", "1b", 0.5104, 0.5, 0.605], ["O", "1b", 0.6676, 0.5, 0.8247], ["O", "1b", 0.8133, 0.5, 0.2192], ["O", "1b", 0.9799, 0.5, 0.9925], ["O", "1b", 1.0107, 0.5, 0.3837], ["O", "2c", 0.1066, 0.2337, 0.8483], ["O", "2c", 0.1827, 0.2715, 0.0376], ["O", "2c", 0.2161, 0.2316, 0.4516], ["O", "2c", 0.2984, 0.2659, 0.643], ["O", "2c", 0.3949, 0.2314, 0.2247], ["O", "2c", 0.4399, 0.2356, 0.3753], ["O", "2c", 0.4618, 0.266, 0.8739], ["O", "2c", 0.5119, 0.2756, 0.7288], ["O", "2c", 0.6059, 0.2317, 0.1381], ["O", "2c", 0.6873, 0.2708, 0.9494], ["O", "2c", 0.7207, 0.2296, 0.5385], ["O", "2c", 0.7991, 0.2669, 0.3476], ["O", "2c", 0.8951, 0.224, 0.7604], ["O", "2c", 0.9448, 0.2344, 0.6153], ["O", "2c", 0.9609, 0.2678, 0.1165], ["O", "2c", 1.0089, 0.2744, 0.2597]], "relaxed_in": "r²SCAN", "before_relaxation": {"source": "a guess, made by putting other elements into another crystal's structure, and relaxing or resizing it with learned potentials", "space_group": "Pm", "cell": {"a": 10.874, "b": 5.892, "c": 19.712, "beta": 90.03}, "sites": [["Ba", "1a", 0, 0, 0], ["Ba", "1a", 0.0045, 0, 0.3786], ["Ba", "1a", 0.1417, 0, 0.5703], ["Ba", "1a", 0.1648, 0, 0.1739], ["Ba", "1a", 0.3004, 0, 0.783], ["Ba", "1a", 0.4956, 0, 0.9949], ["Ba", "1a", 0.5019, 0, 0.6184], ["Ba", "1a", 0.6382, 0, 0.4248], ["Ba", "1a", 0.6646, 0, 0.826], ["Ba", "1a", 0.7992, 0, 0.216], ["Ba", "1b", 0.0767, 0.5, 0.7131], ["Ba", "1b", 0.2193, 0.5, 0.3259], ["Ba", "1b", 0.2351, 0.5, 0.9257], ["Ba", "1b", 0.3744, 0.5, 0.1183], ["Ba", "1b", 0.3818, 0.5, 0.4963], ["Ba", "1b", 0.5731, 0.5, 0.2844], ["Ba", "1b", 0.7147, 0.5, 0.6683], ["Ba", "1b", 0.7351, 0.5, 0.0715], ["Ba", "1b", 0.8759, 0.5, 0.497], ["Ba", "1b", 0.876, 0.5, 0.8785], ["Rh", "1a", 0.4055, 0, 0.3038], ["Ru", "1a", 0.3117, 0, 0.4198], ["Ru", "1a", 0.4938, 0, 0.1813], ["Ru", "1a", 0.8105, 0, 0.5758], ["Ru", "1a", 0.9046, 0, 0.6926], ["Ru", "1a", 0.9941, 0, 0.8159], ["Ru", "1b", 0.0681, 0.5, 0.0758], ["Ru", "1b", 0.3843, 0.5, 0.6807], ["Ru", "1b", 0.4727, 0.5, 0.8047], ["Ru", "1b", 0.5684, 0.5, 0.9216], ["Ru", "1b", 0.8843, 0.5, 0.3167], ["Ru", "1b", 0.9713, 0.5, 0.1925], ["O", "1a", 0.0797, 0, 0.7246], ["O", "1a", 0.2277, 0, 0.3281], ["O", "1a", 0.3842, 0, 0.1085], ["O", "1a", 0.4073, 0, 0.5006], ["O", "1a", 0.5822, 0, 0.2718], ["O", "1a", 0.7281, 0, 0.6686], ["O", "1a", 0.8832, 0, 0.8884], ["O", "1a", 0.9069, 0, 0.4954], ["O", "1b", 0.1479, 0.5, 0.1689], ["O", "1b", 0.2981, 0.5, 0.7718], ["O", "1b", 0.4758, 0.5, 0.0033], ["O", "1b", 0.4965, 0.5, 0.6088], ["O", "1b", 0.6493, 0.5, 0.8288], ["O", "1b", 0.7972, 0.5, 0.2259], ["O", "1b", 0.9751, 0.5, 0.9942], ["O", "1b", 0.9986, 0.5, 0.3874], ["O", "2c", 0.0953, 0.2267, 0.8538], ["O", "2c", 0.1765, 0.273, 0.0434], ["O", "2c", 0.2047, 0.2278, 0.4524], ["O", "2c", 0.2843, 0.2732, 0.6415], ["O", "2c", 0.383, 0.229, 0.2296], ["O", "2c", 0.4283, 0.2374, 0.3783], ["O", "2c", 0.451, 0.2651, 0.8783], ["O", "2c", 0.4925, 0.2723, 0.7315], ["O", "2c", 0.595, 0.2288, 0.1457], ["O", "2c", 0.6758, 0.2718, 0.9543], ["O", "2c", 0.7025, 0.2273, 0.543], ["O", "2c", 0.7855, 0.2737, 0.3562], ["O", "2c", 0.8846, 0.2276, 0.766], ["O", "2c", 0.9266, 0.2355, 0.6194], ["O", "2c", 0.9502, 0.2665, 0.1189], ["O", "2c", 0.9918, 0.2723, 0.2657]]}}, "notes_on_the_results": {"notes": ["Through its 7 to 12 O, each Ba shares faces with 1 to 8 Ba, 0 to 2 Rh and 1 to 6 Ru, edges with 0 to 7 Ba and 0 to 1 Ru, and corners with 5 to 9 Ba, 0 to 2 Rh and 1 to 4 Ru. Through its 6 O, Rh shares faces with 6 Ba and 2 Ru, and corners with 6 Ba. Through its 6 O, each Ru shares faces with 6 to 7 Ba, 0 to 1 Rh and 0 to 2 Ru, an edge with 0 to 1 Ba, and corners with 4 to 6 Ba.", "The Ba₅Ru₂O₁₀ in the mixture lies 10 meV per atom below a measured form, which is in space group P6_3/mmc (COD 4030644).", "The relaxed crystal is itself among the listed phases, one built by analogy with a form of Ba₂₀PtRu₁₁O₄₈.", "The magnetic order is undecided, since the lowest states are too close to rank with confidence."]}, "run_times": {"relaxation_and_ground_state": ["The learned potential PET-MAD, first guess at the structure, which DFT may not use (80 atoms): 20 s on 4 vCPUs (AMD EPYC).", "r²SCAN single point, 66 runs: from 40 s (80 atoms, 24 k-points, light settings) to 24 min (160 atoms, 40 k-points, spin-polarised) on 16 vCPUs, summing to 4.3 h.", "r²SCAN single point (160 atoms, 40 k-points, spin-polarised): 11 min on 32 vCPUs (Intel Xeon).", "r²SCAN relaxation, 7 runs (spin-polarised): from 7.8 min (80 atoms, 36 k-points, 9 steps) to 73 min (160 atoms, 20 k-points, 13 steps) on 16 vCPUs (Intel Xeon), summing to 3.2 h.", "r²SCAN single point with band energies, 2 runs (80 atoms, 80 k-points, spin-polarised): 15 min (bands at 60 k-points) and 16 min (bands at 91 k-points) on 16 vCPUs (Intel Xeon).", "Together these used 134 vCPU-hours."]}}